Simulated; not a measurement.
{"formula": "Ti2TaNb", "space_group": "F-43m", "property": "magnetocrystalline anisotropy and orbital moments", "method": {"name": "r²SCAN with spin–orbit coupling, by second variation with a local stand-in for r²SCAN's exchange–correlation kernel in the spins' response", "program": "dft", "known_error": "We haven't tested its orbital moments against measurements."}, "notes": ["Orbital moments are means over a site's atoms, within atomic spheres, in second variation, and positive where parallel to the atom's spin.", "The finest k-mesh has 512 points, with 51 empty bands and a smearing of 0.1 eV.", "An element's sites are numbered as they come in the structure.", "The remaining notes are on the crystal's structure and ground state.", "r²SCAN can give a metal moments that are too large, or that the real one lacks, and can choose the wrong order."], "values": {"anisotropy_constant_MJ_per_m3": null, "spin_magnetisation_T": 0.31, "orbital_moments_μB": {"spins along a": {"Ti1": -0.024, "Ti2": -0.03, "Ta": -0.021, "Nb": -0.024}}}, "structure": {"cell": {"a": 6.569}, "sites": [["Ti", "4a", 0, 0, 0], ["Ti", "4c", 0.25, 0.25, 0.25], ["Ta", "4b", 0.5, 0.5, 0.5], ["Nb", "4d", 0.75, 0.75, 0.75]], "relaxed_in": "r²SCAN", "starting_structure": "a calculated one from the Open Quantum Materials Database"}, "ground_state": {"method": "r²SCAN", "program": "dft", "energy_above_hull_meV_per_atom": 43, "magnetic_order": "ferromagnetic"}, "notes_on_the_results": {"notes": ["Spin–orbit coupling is added to the collinear state by second variation. In r²SCAN the spin moments within atomic spheres are Ti1 0.89, Ti2 0.92, Ta −0.13, Nb −0.27 μB.", "The crystal and its order are cubic, so to second order in the coupling no direction is favoured. The fourth-order constant that is left isn't calculated. In a metal it is usually some hundredths of a MJ/m³, but can be much more where an atom has a large orbital moment."]}, "run_times": {"this_property": ["r²SCAN single point with force-theorem magnetic anisotropy (4 atoms, 8×8×8 k-mesh, spin-polarised): 25 s on 4 vCPUs (AMD EPYC)."]}}